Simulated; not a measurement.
{"formula": "Pb4O(BO3)(PO4)", "space_group": "P2_1/c", "property": "Bader charges", "method": {"name": "r²SCAN, with Bader's analysis of the density", "program": "our DFT code", "known_error": "In our tests on over 100 crystals, our DFT code's and VASP's mean charges of an element differed by 0.01 e in the median, and by about 0.3 e at most, in perchlorates, where our DFT code's match a calculation with all the electrons."}, "notes": ["Sites are numbered by element in the order of the structure's list, and are given only where an element's atoms differ by 0.05 e or more.", "A Bader charge is not an oxidation state: in a salt it's usually smaller, and in an alloy it also counts how the atoms share the space.", "Our own script averages the atoms' charges, and gives any maximum of the density on a bond between two like atoms of a non-metal or metalloid to those atoms.", "The values leave out spin–orbit coupling.", "The remaining notes are on the crystal's structure and ground state.", "The gap in r²SCAN is typically 20 to 30% too narrow, by our tests.", "With spin–orbit coupling a gap in r²SCAN is usually too narrow, so it needn't be nearer the real one than the gap without."], "caution": "The crystal's structure or ground state is in some doubt; see the notes after the results.", "values": {"mean_charges_e": {"Pb": 1.41, "B": 2.4, "P": 3.84, "O": -1.49}, "charges_of_unlike_sites_e": {"Pb1": 1.42, "Pb2": 1.38, "Pb3": 1.39, "Pb4": 1.45, "O1": -1.49, "O2": -1.52, "O3": -1.49, "O4": -1.23, "O5": -1.53, "O6": -1.54, "O7": -1.55, "O8": -1.54}, "mean_basin_volumes_Å3": {"Pb": 22.5, "B": 1.7, "P": 2.9, "O": 15.0}}, "structure": {"cell": {"a": 10.202, "b": 7.029, "c": 13.004, "beta": 112.93}, "sites": [["Pb", "4e", 0.0465, 0.1966, 0.4247], ["Pb", "4e", 0.2594, 0.0086, 0.7938], ["Pb", "4e", 0.2724, 0.5085, 0.7688], ["Pb", "4e", 0.3662, 0.7278, 0.0674], ["B", "4e", 0.0398, 0.7396, 0.3585], ["P", "4e", 0.3974, 0.2503, 0.1031], ["O", "4e", 0.0251, 0.126, 0.5983], ["O", "4e", 0.0347, 0.0973, 0.2123], ["O", "4e", 0.1851, 0.7484, 0.8859], ["O", "4e", 0.2098, 0.7202, 0.1639], ["O", "4e", 0.2941, 0.0821, 0.0917], ["O", "4e", 0.3242, 0.1093, 0.5055], ["O", "4e", 0.4323, 0.1417, 0.7141], ["O", "4e", 0.4627, 0.6767, 0.4022]], "relaxed_in": "r²SCAN", "starting_structure": "a measured one from the Crystallography Open Database"}, "ground_state": {"method": "r²SCAN", "program": "our DFT code", "energy_above_hull_meV_per_atom": 0, "magnetic_order": "none"}, "notes_on_the_results": {"notes": ["The remaining notes are on the crystal's structure and ground state.", "The ground state's band edges weren't searched for again with spin–orbit coupling, so its gap with that may be too wide."]}, "run_times": {"this_property": ["Our DFT code, r²SCAN single point with Bader charges (56 atoms, 50 k-points): 62 s on 16 vCPUs (AMD EPYC)."]}}